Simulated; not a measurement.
{"formula": "Y3Cu", "space_group": "P4/mmm", "property": "Bader charges", "method": {"name": "r²SCAN, with Bader's analysis of the density", "program": "our DFT code", "known_error": "In our tests on over 100 crystals, our DFT code's and VASP's mean charges of an element differed by 0.01 e in the median, and by about 0.3 e at most, in perchlorates, where our DFT code's match a calculation with all the electrons."}, "notes": ["Sites are numbered by element in the order of the structure's list, and are given only where an element's atoms differ by 0.05 e or more.", "A Bader charge is not an oxidation state: in a salt it's usually smaller, and in an alloy it also counts how the atoms share the space.", "Our own script averages the atoms' charges, and gives any maximum of the density on a bond between two like atoms of a non-metal or metalloid to those atoms.", "Electrons between the atoms, as in an electride, count as an atom's unless the density has a maximum there.", "The remaining notes are on the crystal's structure and ground state.", "r²SCAN can give a metal moments that are too large, or that the real one lacks, and can choose the wrong order."], "caution": "The crystal's structure or ground state is in some doubt; see the notes after the results.", "structure": {"cell": {"a": 3.501, "c": 8.918}, "sites": [["Y", "1a", 0, 0, 0], ["Y", "2h", 0.5, 0.5, 0.3097], ["Cu", "1b", 0, 0, 0.5]], "relaxed_in": "r²SCAN", "starting_structure": "a calculated one from the Alexandria database"}, "values": {"mean_charges_e": {"Y": 0.61, "Cu": -1.84}, "charges_of_unlike_sites_e": {"Y1": -0.01, "Y2": 0.93}, "mean_basin_volumes_Å3": {"Y": 26.9, "Cu": 28.5}}, "ground_state": {"method": "r²SCAN", "program": "our DFT code", "energy_above_hull_meV_per_atom": 59, "magnetic_order": "antiferromagnetic"}, "notes_on_the_results": {"notes": ["The remaining notes are on the crystal's structure and ground state.", "Another structure of this formula, one from Alexandria in space group Pnma, lies 47 meV per atom below the crystal.", "In its magnetic order, a distortion strains the crystal by up to 0.6% and shifts atoms by up to 0.05 Å, which is averaged out in the structure that is given."]}, "run_times": {"this_property": ["Our DFT code, r²SCAN single point with Bader charges (16 atoms, 512 k-points, spin-polarised): 3.6 min on 16 vCPUs (Intel Xeon)."]}}